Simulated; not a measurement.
{"formula": "CsRbAg2HfSe4", "space_group": "P2", "property": "effective masses", "method": {"name": "r²SCAN+rVV10 without spin–orbit coupling or phonons, as the bare bands' conductivity masses, averaged over each edge's carriers at 300 K", "program": "The DFT code and BoltzTraP2 26.3.1", "known_error": "In our tests against HSE06 with spin–orbit coupling, r²SCAN's mean masses were 8% off for the electrons of 12 semiconductors and 13% off for the holes of nine, which were mostly too light."}, "notes": ["A carrier's mass is the harmonic mean over directions.", "The distance to the next band is the least at one k-point, among the states within 0.1 eV of the edge.", "Coordinates of k are in the reciprocal axes of the conventional cell.", "The remaining notes are on the crystal's structure and ground state.", "r²SCAN+rVV10 puts Cu's and Ag's filled d levels too high, so such a compound's gap is typically 0.6 to 1.1 eV too narrow, and can close."], "structure": {"cell": {"a": 6.241, "b": 6.219, "c": 7.614, "beta": 112.81}, "sites": [["Cs", "1a", 0, 0, 0], ["Rb", "1c", 0.5, 0.4647, 0], ["Ag", "1b", 0, 0.7299, 0.5], ["Ag", "1d", 0.5, 0.2285, 0.5], ["Hf", "1d", 0.5, 0.7276, 0.5], ["Se", "2e", 0.1671, 0.4979, 0.286], ["Se", "2e", 0.3717, 0.9576, 0.715]], "relaxed_in": "r²SCAN+rVV10", "starting_structure": "a calculated one from the Open Quantum Materials Database"}, "values": {"electron_mass_mₑ": 0.37, "electron_masses_by_direction_mₑ": {"at 2° from c": 0.33, "at 2° from the normal to the bc plane": 0.36, "along b": 0.44}, "electron_density_of_states_mass_mₑ": 0.36, "effective_density_of_conduction_states_at_300_K_per_cm3": 5.4e+18, "conduction_bottom_at": "Γ", "distance_to_the_next_conduction_band_eV": 0.72, "hole_mass_mₑ": 0.88, "hole_masses_by_direction_mₑ": {"along a": 0.59, "along b": 0.65, "normal to the ab plane": 6.5}, "hole_density_of_states_mass_mₑ": 2.4, "effective_density_of_valence_states_at_300_K_per_cm3": 9e+19, "valence_top_at": "zone-boundary point k = (0.5, 0.5, −0.5)", "distance_to_the_next_valence_band_eV": 0.15}, "ground_state": {"method": "r²SCAN+rVV10", "program": "dft", "energy_above_hull_meV_per_atom": 2, "magnetic_order": "none"}, "run_times": {"this_property": ["r²SCAN+rVV10 single point with band energies, 6 runs (9 atoms, 36 k-points): from 20 s (bands at 295 k-points) to 28 s (bands at 320 k-points) on 16 vCPUs (Intel Xeon), summing to 2.3 min.", "BoltzTraP2, band interpolation and Boltzmann transport (9 atoms, 4 bands, 665 irreducible k-points): 22 s on 4 vCPUs (Intel Xeon).", "Together these used 39 vCPU-minutes."]}}